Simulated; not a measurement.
{"formula": "BiAsSe3", "space_group": "P2_1/m", "property": "band gap under pressure", "method": {"name": "r²SCAN+rVV10, from cells of slightly less and more volume with the shape and atoms relaxed, at 0 K", "program": "dft", "known_error": "In our tests of r²SCAN on nine mostly stiff crystals without moments, the gap's dE/d ln V was on average 1.0 eV from the measured one and its dE/dP 7 meV per GPa, though a soft crystal's error per GPa can be many times that."}, "notes": ["The slopes leave out spin–orbit coupling, which can change them.", "The remaining notes are on the crystal's structure and ground state.", "Without spin–orbit coupling, the gap in r²SCAN+rVV10 of a compound of Pb, Bi or Po can be far wider than the real one, as it is in PbTe and Bi₂Te₃.", "With spin–orbit coupling a gap in r²SCAN+rVV10 is usually too narrow, so it needn't be nearer the real one than the gap without."], "caution": "Some of these results are doubtful; see the notes after them.", "structure": {"cell": {"a": 7.271, "b": 4.131, "c": 10.79, "beta": 108.06}, "sites": [["Bi", "2e", 0.2299, 0.25, 0.4986], ["As", "2e", 0.6315, 0.25, 0.14], ["Se", "2e", 0.0034, 0.25, 0.666], ["Se", "2e", 0.3005, 0.25, 0.0021], ["Se", "2e", 0.5091, 0.25, 0.3353]], "relaxed_in": "r²SCAN+rVV10", "starting_structure": "a calculated one from the Alexandria database"}, "values": {"gap_slope_with_pressure_meV_per_GPa": null, "gap_slope_with_log_volume_eV": null, "least_direct_gap_slope_with_log_volume_eV": 1.99, "hydrostatic_bulk_modulus_GPa": 16.9}, "ground_state": {"method": "r²SCAN+rVV10", "program": "dft", "energy_above_hull_meV_per_atom": 133, "band_gap_eV": 0.58, "band_gap_with_spin_orbit_eV": 0.43, "magnetic_order": "none"}, "notes_on_the_results": {"notes": ["With 2% less and more volume (steps of 0.02 in ln V), and the shape and atoms relaxed, the pressure changes by +0.34 and −0.33 GPa, which is a bulk modulus of 16.9 GPa. Each 1% of volume changes a by 0.64%, b by 0.43% and c by −0.23%, and the angles too.", "The r²SCAN+rVV10 gap changes by −90 meV when squeezed and by +101 meV when stretched. Those make no single slope. The squeezed side alone gives a dE/d ln V of 4.50 eV and the stretched side 5.04, and neither counts as a result.", "The least direct gap changes by −36 meV when squeezed and by +43 meV when stretched, so its dE/d ln V is 1.99 eV and its dE/dP is −117.7 meV per GPa.", "In this method a strain lowers the structure's energy, so it is mechanically unstable, and these results are for it with its symmetry kept."]}, "run_times": {"this_property": ["r²SCAN+rVV10 relaxation in a fixed cell, 9 runs (10 atoms, 120 k-points): from 14 s (3 steps) to 27 s (8 steps) on 16 vCPUs (AMD EPYC), summing to 3.1 min.", "r²SCAN+rVV10 single point with band energies, 3 runs (10 atoms, 80 k-points): from 8 s (bands at 42 k-points) to 10 s (bands at 60 k-points) on 16 vCPUs (AMD EPYC), summing to 28 s.", "Together these used 57 vCPU-minutes."]}}